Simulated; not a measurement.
{"formula": "Mn", "space_group": "P4_132", "property": "dilute substitutional solute", "of": {"solute": "Sr"}, "method": {"name": "r²SCAN supercell, relaxed in a fixed cell and corrected for its strain", "program": "dft", "known_error": "In pure non-magnetic metals, plain r²SCAN missed 22 measured heats of solution by 0.13 eV on average and up to 0.5, 32 changes of volume by 0.6 Å³ and up to 3.8, with transition metals' the worst, and 18 bindings with a vacancy by 0.07 eV and up to 0.2, and all three heats at saturation were 0.3 to 0.7 eV too high; no magnet was checked in this functional."}, "notes": ["An element's sites are numbered in the order in which the structure lists them.", "The remaining notes are on the crystal's structure and ground state.", "A real form can lie above another if it is made at high pressure or temperature. DFT can also misrank two forms, as r²SCAN puts rutile above anatase, and hcp Co above bcc.", "r²SCAN can give a metal moments that are too large, or that the real one lacks, and can choose the wrong order.", "r²SCAN's large moments on Mn made several metals' volumes over 5% too large in our tests."], "caution": "The crystal's structure or ground state is in some doubt; see the notes after the results.", "structure": {"cell": {"a": 6.586}, "sites": [["Mn", "8c", 0.0594, 0.0594, 0.0594], ["Mn", "12d", 0.125, 0.1975, 0.4475]], "relaxed_in": "r²SCAN", "starting_structure": "a measured one from the Crystallography Open Database"}, "values": {"replaces": "Mn", "site": ["Mn", "12d", 0.125, 0.1975, 0.4475], "heat_of_solution_from_its_element_eV": 2.93, "the_same_with_the_replaced_atom_put_in_its_reference_form_eV": 2.91, "heat_of_solution_at_saturation_eV": null, "change_of_volume_Å3_per_solute_atom": 25.2}, "ground_state": {"method": "r²SCAN", "program": "dft", "energy_above_hull_meV_per_atom": 21, "magnetic_order": "antiferromagnetic"}, "notes_on_the_results": {"notes": ["One atom of Sr took the place of one of Mn in an antiferromagnetic supercell of 60 atoms that repeats every 9.3 Å, and the atoms were relaxed in the fixed cell. Each of three unlike sites was calculated.", "Its heat of solution on Mn2 is 2.93 eV, counted from fcc Sr (space group Fm-3m, ferromagnetic in r²SCAN, unlike the real metal; the moments lower that metal by about 8 meV per Sr atom). The heat would be 3.01 eV on Mn2 and 4.37 eV on Mn1. None of the compounds of Sr that were calculated would form first, so the heat at saturation is the same. The higher the heat at saturation, the less dissolves. The host lies 20 meV per atom above the reference form of its element. The replaced atom is counted as joining the host itself, but the solute's chemical potential at saturation is the one beside that form, so where a compound sets it, that heat is lower than it would be beside the host. The heat at saturation isn't settled for this form of the host, and is only for information.", "With the Sr on Mn2, relaxing moves the nearest atoms: 12 Mn by 0.08 to 0.26 Å outwards. The Sr ends 0.15 Å off the site, and as nearest neighbours has 12 Mn at 2.78 to 3.05 Å. By the cell's stress and the host's bulk modulus, each atom of Sr would swell the crystal by 25.2 Å³, or 177% of a mean atom's volume. For the fixed cell's strain, 0.10 eV has been taken off its energy there. For a large misfit, larger cells changed the heats by up to 0.2 eV in our three tests, and may change them by more. The Sr itself has next to no moment. The cell has a net moment of 2.92 μB.", "On Mn2 the Sr would change the volume by +26.3 Å³, and has 12 Mn at 2.79 to 3.01 Å. On Mn1 it would change the volume by +25.4 Å³, and has 12 Mn at 2.68 to 3.02 Å.", "No site between the atoms was calculated. Each cell was relaxed again after the Sr had been pushed 0.3 Å off its place, so that no symmetry could hold it. That gained no more than 0.02 eV. A lower form may still have been missed. Zero-point motion and the entropy of vibrations are left out.", "The remaining notes are on the crystal's structure and ground state.", "Its volume ends 13% larger than in the measured structure from which it began, which is beyond the usual error.", "The crystal lies 21 meV per atom above another structure of this formula, in space group Im-3m.", "A non-collinear magnetic order, of which none was calculated, is likely to be lower.", "In its magnetic order, a distortion strains the crystal by up to 0.9% and shifts atoms by up to 0.04 Å, which is averaged out in the structure that is given."]}, "run_times": {"this_property": ["Choice of a supercell: 2 s on 16 vCPUs (AMD EPYC).", "r²SCAN single point (20 atoms, 540 k-points, spin-polarised): 2.2 min on 16 vCPUs (AMD EPYC).", "r²SCAN single point, 3 runs (spin-polarised): from 1.7 min (20 atoms, 540 k-points) to 8.2 min (60 atoms, 180 k-points) on 16 vCPUs (AMD EPYC), summing to 12 min.", "r²SCAN single point, 2 runs (60 atoms, 180 k-points, spin-polarised): 6.6 to 11 min each on 32 vCPUs (Intel Xeon).", "r²SCAN relaxation in a fixed cell, 9 runs (60 atoms, 18 k-points, spin-polarised): from 2.0 min (5 steps) to 9.0 min (13 steps) on 16 vCPUs (AMD EPYC), summing to 41 min.", "Together these used 24 vCPU-hours.", "Its runs, timed or not, include those on the perfect crystal, but not any shared ones behind its elements' energies and its competing phases."]}}